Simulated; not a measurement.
{"film": "amorphous In–Zn oxide (In:Zn = 1:1)", "defect": "one H in an oxygen vacancy", "method": "Plane-wave PAW DFT in VASP 6.6.1, with the potentials In_d, Ga_d_GW, Zn, O and H, at 450 eV, in a periodic amorphous cell of about 72 metal atoms, made self-consistent at the one k-point (¼, ¼, ¼). Each run begins with a rough one in PBEsol, which in a charged cell gives a BRMIX warning, as it starts from neutral atoms. Every run is a single point at a structure that r²SCAN relaxed in our DFT code, in a cell that a learned potential had quenched. A defect's structure is a minimum from a search about one site. It needn't be the lowest there, nor its charge the stable one. The cell has one defect for about 100 O, and a uniform background cancels any charge. Its O are matched to the perfect film's by the least movement, which also names any vacant site, and a distance from the defect is from the nearest of that site and its H. r²SCAN and LAK are meta-GGAs, and HSE06 is a screened hybrid. A quadrupole coupling, as NMR sees it, is C_Q = eQV_zz/h, where V_zz is the largest principal value in size of the electric field gradient at the nucleus, with the atoms at rest and no spin. η is that tensor's asymmetry, from 0 to 1, and near 1 the sign of C_Q means little. Q is 2.85783 for ²H, −25.58 for ¹⁷O, 772 for ¹¹⁵In, 107 for ⁷¹Ga and 122 for ⁶⁷Zn, in mb (Pyykkö, Mol. Phys. 116, 1328, 2018), the last good to 8%. The cores are frozen, so their polarisation is left out. The atoms described are any H, any hydroxyl's O, the nearest metal to any H on metal and, where electrons are trapped, the nearby metal or pair of metals whose spheres gain most s electrons in r²SCAN. Beside an H, those must also match the metals that hold the electrons in our DFT code. If that leaves no O or no metal, the most changed one is added, which is that within 4 Å whose 1s level the defect moves most, up or down. In, Ga and Zn count as bonded to O within 2.65, 2.35 and 2.5 Å, and to H within 2.45, 2.2 and 2.25, and H to O within 1.3.", "film's_making": "The film is modelled by 7 cubic, periodic and stoichiometric cells of 162 atoms, with no surface and no hydrogen of their own. A learned potential cooled each from a melt, at 10 K/ps from 1,900 to 700 K, at no pressure. 5 more of this film's cells were dropped for beginning to crystallise. r²SCAN relaxed the cells to zero pressure, though a cube keeps a shear stress of about 1 GPa, and aged them: it put a vacancy (neutral, and +2) or a proton at each O, or a hydride beside each metal atom, relaxed, undid that and relaxed again, and kept any form that was over 0.04 eV lower with no O–O or metal–metal bond. A wider search can still find lower ones. A sputtered or ALD film isn't made so, and its structure may differ.", "known_errors": "Against PySCF's r²SCAN with all electrons in 11 small molecules, the gradients at In, Ga and Zn were on average 10 to 12% too small with the usual potentials, and 2 to 4% with semicore ones, which free the next s and p shells. With either they were about 4% too small at O, and 3% too large at H. In four cells of amorphous InGaZnO₄, semicore potentials raised In's by 10%, Ga's by 9% and Zn's by 4%. No value here is corrected for that. In five defects' cells with the usual potentials, a cutoff of 600 eV or four k-points moved an element's in r²SCAN by under 1% on average. No larger cell was tried, and no second code has repeated a film.", "lab_check": "Against seven measured couplings of Zn, Ga and O in crystalline oxides and hydroxides, r²SCAN's median miss was 20%, which misses our bar of 15%, LAK's 20% and HSE06's 18%. r²SCAN's were 20 to 26% too small at three Ga, 43% at the one Zn, and up to 17% too large at three O. With semicore potentials, which we tried afterwards, its median miss was 18%. We found none at In or H, or in a film.", "series": "Quadrupole couplings: single H atoms in oxygen vacancies in amorphous In–Zn oxide (In:Zn = 1:1)", "cell": {"name": "cell 5, site 97", "atoms_with_no_defect": "In36 Zn36 O90", "side_Å": 12.79, "film's_density_g/cm³": 6.32}, "charge": "+1", "hydrogen_is": "H on metal", "metals_about_the_vacant_site_in_the_perfect_film": "In2Zn2", "atoms_within_4_Å_of_the_defect_or_described_below,_by_their_numbers_in_this_cell,_xyz_in_Å": "the vacant site: 0.19 -0.09 0.10; H 161: 0.00 0.00 0.00; Zn 47: -0.79 0.04 -1.48; In 11: -0.36 1.49 1.41; Zn 44: 1.59 1.50 -1.33; O 130: 1.46 2.31 0.42; O 127: -1.65 2.18 -0.11; O 134: -2.01 0.21 1.99; O 121: -2.03 -2.08 0.10; O 122: 2.82 -0.42 1.32; O 148: 2.53 -0.13 -1.66; In 18: 1.82 -2.20 1.38; O 133: -0.01 1.64 -2.50; O 81: 1.37 -2.80 -0.65; O 88: -0.31 -1.52 -2.64; O 140: -2.74 -0.04 -1.95; O 84: 1.01 1.18 3.11; In 19: -3.47 -0.30 0.08; In 23: -1.87 -2.05 2.27; In 21: -0.80 -3.25 -1.36; In 0: 2.82 1.63 1.95; O 160: 0.17 -3.19 2.07; In 28: 1.84 -1.98 -2.70; In 29: -0.94 3.35 -1.70", "nuclei": [{"nucleus": "²H of atom 161", "is": "an H on metal", "neighbours_(and_how_many_O_each_metal_has)": "Zn at 1.68 Å (3 O), In at 2.08 Å (5 O); nearest O at 2.74 and 2.76 Å", "C_Q_MHz": {"r²SCAN": 0.045, "LAK": 0.046, "HSE06": 0.047}, "η": {"r²SCAN": 0.37, "LAK": 0.37, "HSE06": 0.36}}, {"nucleus": "¹⁷O of atom 130", "is": "the most changed O within 4 Å", "neighbours_(and_how_many_O_each_metal_has)": "Zn at 1.93 Å (4 O), In at 2.16 Å (6 O), In at 2.21 Å (5 O), In at 2.23 Å (5 O)", "from_the_defect_Å": 2.73, "in_the_perfect_film": "Zn at 1.93 Å (5 O), In at 2.14 Å (6 O), In at 2.16 Å (5 O), In at 2.31 Å (6 O)", "moved_from_there_Å": 0.09, "in_the_perfect_film_in_r²SCAN": {"C_Q_MHz": 2.22, "η": 0.51}, "C_Q_MHz": {"r²SCAN": -1.55, "LAK": -1.51, "HSE06": -1.55}, "η": {"r²SCAN": 0.67, "LAK": 0.69, "HSE06": 0.7}}, {"nucleus": "⁶⁷Zn of atom 47", "is": "the nearest metal to an H on metal", "neighbours": "O at 2.01, 2.01 and 2.04 Å; H at 1.68 Å; nearest metal Zn at 2.79 Å", "from_the_defect_Å": 1.68, "in_the_perfect_film": "O at 1.96, 1.98, 2.00 and 2.08 Å; nearest metal Zn at 2.71 Å", "moved_from_there_Å": 0.13, "in_the_perfect_film_in_r²SCAN": {"C_Q_MHz": -15.5, "η": 0.65}, "C_Q_MHz": {"r²SCAN": -11.4, "LAK": -11.9, "HSE06": -12.1}, "η": {"r²SCAN": 0.65, "LAK": 0.61, "HSE06": 0.59}}], "other_atoms_within_4_Å": {"columns": "the atom (and its neighbours), its distance from the defect in Å, C_Q in MHz in the perfect film in r²SCAN, the same here in r²SCAN, LAK and HSE06, and η here in r²SCAN", "rows": ["In 11 (5 O and 1 H, was 6 O) 2.08 -99 195 194 205 0.57", "Zn 44 (4 O, was 5 O) 2.55 22.5 20.2 20.6 20.5 0.64", "O 127 (In2Zn) 2.74 3.29 3.32 3.08 3.54 0.47", "O 134 (In4) 2.84 -1.54 1.41 1.21 1.58 0.68", "O 121 (In4) 2.91 -1.93 -1.75 -1.68 -1.85 0.40", "O 122 (In3Zn) 2.92 -3.43 -3.46 -3.27 -3.66 0.48", "O 148 (In3Zn) 2.93 -2.12 -2.16 -2.09 -2.23 0.92", "In 18 (4 O) 2.97 -207 -341 -337 -360 0.73", "O 133 (In2Zn2) 2.99 2.09 1.93 1.89 1.97 0.20", "O 81 (In3Zn) 3.05 2.86 3.65 3.38 3.89 0.95", "O 88 (In3Zn) 3.06 -2.04 -1.81 -1.67 -2.00 0.48", "O 140 (In3Zn) 3.37 -2.15 -2.21 -2.07 -2.41 0.70", "O 84 (In4) 3.37 -2.39 -2.51 -2.33 -2.67 0.56", "In 19 (6 O) 3.48 -119 -112 -110 -120 0.91", "In 23 (6 O) 3.58 -213 -230 -229 -245 0.82", "In 21 (6 O) 3.61 167 137 136 146 0.72", "In 0 (6 O) 3.64 -80 58 56 61 0.75", "O 160 (In4) 3.68 -3.35 -2.51 -2.32 -2.68 0.88", "In 28 (6 O) 3.75 172 151 148 158 0.82", "In 29 (5 O) 3.88 93 -102 -100 -107 0.85"]}, "run_times": ["r²SCAN ground state, with core levels and field gradients, in VASP, 2 runs (162 atoms): 686 to 1,143 s each on 16 vCPUs (AMD EPYC, Intel Xeon).", "LAK ground state, with core levels and field gradients, in VASP (162 atoms): 677 s on 16 vCPUs (AMD EPYC).", "HSE06 ground state, with core levels and field gradients, in VASP (162 atoms): 3,480 s on 16 vCPUs (Intel Xeon)."]}